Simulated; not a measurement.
{"formula": "Cu3(SeO3)2F2", "space_group": "C2/m", "property": "effective masses", "method": {"name": "r²SCAN+rVV10 without spin–orbit coupling or phonons, as the bare bands' conductivity masses, averaged over each edge's carriers at 300 K", "program": "The DFT code and BoltzTraP2 26.3.1", "known_error": "We have no test on magnets or on bands as narrow as its electrons' and holes', whose masses depend strongly on the functional, and whose real carriers often hop as small polarons."}, "notes": ["The layers lie in the ab plane.", "A carrier's mass is the harmonic mean over directions.", "The distance to the next band is the least at one k-point, among the states within 0.1 eV of the edge.", "The moments are held in their order, which a real crystal may have lost at 300 K. Another order, even of nearly the same energy, can halve or double a heavy mass.", "Values are capped at 50 mₑ. A heavier mass is only rough, and the interpolation's noise can make it far too light.", "The remaining notes are on the crystal's structure and ground state.", "r²SCAN binds monovalent Cu in oxides too weakly against divalent Cu and the metal, by about 0.1 eV for each Cu atom in our test against measurement. So it makes Cu₂O unstable against CuO and Cu, though the real one is stable.", "Without a U, the gap in r²SCAN+rVV10 of a compound with moments on an open d shell can be several times too narrow.", "r²SCAN+rVV10 can choose the wrong magnetic order, or give one to a crystal that really has none."], "caution": "Some of these results are doubtful; see the notes after them.", "values": {"electron_mass_mₑ": 13, "electron_masses_by_direction_mₑ": {"along b": 5.1, "at 7° from [10−1]": 40, "at 9° from [101]": "over 50"}, "electron_mass_within_layers_mₑ": 9.3, "electron_density_of_states_mass_mₑ": 16, "effective_density_of_conduction_states_at_300_K_per_cm3": 1.6e+21, "distance_to_the_next_conduction_band_of_its_spin_eV": 0.0, "hole_mass_mₑ": 12, "hole_masses_by_direction_mₑ": {"along b": 6.6, "at 9° from the normal to the ab plane": 12, "at 9° from a": 34}, "hole_mass_within_layers_mₑ": 11, "hole_density_of_states_mass_mₑ": 19, "effective_density_of_valence_states_at_300_K_per_cm3": 2.1e+21, "distance_to_the_next_valence_band_of_its_spin_eV": 0.0}, "structure": {"cell": {"a": 8.665, "b": 6.171, "c": 6.677, "beta": 109.04}, "sites": [["Cu", "2a", 0, 0, 0], ["Cu", "4i", 0.4583, 0, 0.2387], ["Se", "4i", 0.1587, 0, 0.6939], ["O", "4i", 0.3513, 0, 0.8562], ["O", "8j", 0.0674, 0.1916, 0.8134], ["F", "4i", 0.3151, 0, 0.393]], "relaxed_in": "r²SCAN+rVV10", "starting_structure": "a calculated one, made by putting other elements into a structure from the Materials Project or the Crystallography Open Database and relaxing it with the learned potential PET-OMat"}, "ground_state": {"method": "r²SCAN+rVV10", "program": "dft", "energy_above_hull_meV_per_atom": 61, "magnetic_order": "antiferromagnetic"}, "notes_on_the_results": {"notes": ["Electrons: 5.08 mₑ along b, 40.1 at 7° from [10−1] and 260 at 9° from [101], with a harmonic mean of 13.3. Within the layers the mass runs from 5.08 mₑ along b to 58 along a, with a harmonic mean of 9.34, or 9.23 with the heavier counted as 50. Their density-of-states mass, with all bands and valleys, is 16.3 mₑ. At the edge's own wavevector, the next band of its spin lies 0.04 eV higher. Among the states within 0.1 eV of the edge, that vertical distance falls to zero.", "HSE06 puts a band edge in another valley, so the masses may differ from these.", "The gap of these bands, 1.42 eV, is well under HSE06's, 3.73, but HSE06 can overstate the gaps of such compounds, so either may be the nearer.", "The magnetic cell is twice as large as the crystal's primitive cell. That folds the bands, so the next band can be the same one, brought from another wavevector.", "A check of the slopes at some points suggests that the interpolation makes the holes about 10% too heavy."]}, "run_times": {"this_property": ["r²SCAN+rVV10 single point with band energies, 6 runs (26 atoms, 120 k-points, spin-polarised): from 20 s (bands at 1 k-point) to 92 s (bands at 320 k-points) on 16 vCPUs (AMD EPYC), summing to 5.9 min.", "BoltzTraP2, band interpolation and Boltzmann transport (26 atoms, 18 bands, 559 irreducible k-points): 9 s on 4 vCPUs (AMD EPYC).", "Together these used 95 vCPU-minutes."]}}